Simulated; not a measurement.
{"formula": "SiO2", "space_group": "P3_221", "property": "point defect", "of": {"defect": "interstitial H"}, "method": {"name": "r²SCAN supercell at one k-point, searched from several starting structures in PBEsol, corrected for its size, and set against HSE06's band edges, with the energies of the states that are stable or nearly so from a larger supercell of 162 atoms", "program": "VASP 6.6.1, with our DFT code for the band edges and the permittivity, and pydefect 0.10.1 for the correction", "known_error": "Hydrogen's levels were 0.07 eV from measured ones on average in eight semiconductors, though in wide gaps it came out deep where a shallow state is also seen; formation energies were 0.5 eV off for Schottky and Frenkel pairs, nearly all in halides, and a like calculation of neutral oxygen vacancies was 0.8 eV off; those tests had no larger supercell."}, "notes": ["Charges from +1 to −1 were calculated, in a supercell of 72 atoms whose images lie 9.8 Å apart. There, at one mean-value k-point, away from Γ, VASP relaxed twelve defect structures with PBEsol, and then, with r²SCAN, the best at each charge that the defect held. A relaxation stops, often at its first step in the second functional, once it is predicted to gain under 4 meV more in the first or 8 meV in the second, and that gain is counted. One that runs out of steps may have up to 50 meV left. The size correction (after Kumagai and Oba) uses a static permittivity of 4.4 to 4.6 by axis.", "The remaining notes are on the crystal's structure and ground state.", "The gap in r²SCAN is typically 20 to 30% too narrow, by our tests."], "caution": "Some of these results are doubtful; see the notes after them.", "values": {"host_band_gap_eV": 7.78, "stable_charges": [1, -1], "transition_levels": [{"charges": "+1/-1", "above_valence_band_eV": 5.04, "below_conduction_band_eV": 2.74}], "formation_energy_with_fermi_level_at_valence_band_top_eV": {"+1": -1.95, "0": 3.35, "-1": 8.12}, "formation_energy_with_fermi_level_in_mid_gap_eV": 1.94, "growth_for_these_energies": {"favours_the_defect": "most", "chemical_potentials_from_elements_at_0_K_eV": {"H": -0.71}, "in_equilibrium_with": ["H₂ gas at 1000 K and 1 bar"]}, "capture_of_a_carrier": {"charge_before": -1, "captures": "hole", "zero_phonon_line_eV": 4.77, "relaxation_energy_eV": 2.39, "mean_phonon_energy_meV": 80, "huang_rhys_factor": 29.8, "classical_barrier_to_nonradiative_capture_eV": 0.6, "emission_peak_if_radiative_eV": 2.38, "emission_width_at_300_K_eV": 1.08}}, "structure": {"cell": {"a": 4.923, "c": 5.418}, "sites": [["Si", "3a", 0.4693, 0, "2/3"], ["O", "6c", 0.1448, 0.7315, 0.5483]], "relaxed_in": "r²SCAN", "starting_structure": "a measured one from the Crystallography Open Database"}, "ground_state": {"method": "r²SCAN", "program": "our DFT code", "energy_above_hull_meV_per_atom": 0, "magnetic_order": "none"}, "notes_on_the_results": {"notes": ["Aligned by the mean electrostatic potential, HSE06's valence-band top lies 0.88 eV below r²SCAN's, and its conduction-band bottom 0.30 eV above r²SCAN's, whose gap is 6.60 eV with the supercell's settings. Unless it is said below, a deep level stays put while those edges move, so its depth changes by that edge's shift.", "With r²SCAN, VASP also relaxed the states that are stable or nearly so in a larger supercell, of 162 atoms whose images lie 13.8 Å apart, and corrected them likewise. That changed their energies by −0.02 eV at +1, −0.02 eV at 0 and −0.05 eV at −1. The results include those changes, while the structures, the relaxation that follows a capture and any other state's energy are the first cell's. Counting from the valence-band top, the first cell alone gave (+1/−1) at 5.05 eV.", "The level (+1/−1) takes more than one electron at once (negative U), and there the charge 0 lies 0.26 eV higher.", "At a charge of +1, it has 1 O at 1.01 Å. At a charge of −1, it has 1 Si at 1.52 Å.", "At a charge of −1 the defect can capture a hole from the valence-band top, which frees 4.77 eV. The atoms then move, by 4.0 amu^½ Å in mass-weighted distance, and give 2.39 eV to phonons, so the emission peaks at 2.38 eV. Of that relaxation, 0.39 eV is the correction for the cell's size, mostly for the ions' polarisation beyond it. The motion and its forces are only those within the cell. By the forces that set off that motion, the phonons' mean energy is 80 meV, and so the Huang–Rhys factor is 30. That makes the band 1.03 eV wide at half its height in the cold, and 1.08 eV at 300 K. The two states' parabolas cross 0.60 eV up, which is the classical barrier to capture without light. Any error in HSE06's gap passes into these energies. This capture is at the level (0/−1), 4.77 eV above the valence-band top and 3.01 eV below the conduction-band bottom. That isn't among the levels above, since the state at a charge of 0 misses being stable by 0.26 eV where it comes nearest. In that state, with one unpaired electron and 69% of the atoms' spin on one H, it has 8 O at 2.33 to 2.71 Å and 4 Si at 2.45 to 2.83 Å. Stiff modes rule the phonons' mean energy, so the Huang–Rhys factor is a lower bound. The hole is taken from its band's edge, though by this method it first traps itself in this crystal, by 0.68 eV, which would lower the zero-phonon line by as much. In our tests in GaN, this method's emission peaks were 0.15 to 0.9 eV too low.", "H₂ is taken as no richer than at 1000 K and 1 bar, and all else is at 0 K. Steam and hydrogen's other gaseous compounds are counted only as solids at 0 K, so in a crystal that hydrogen reduces easily the true formation energy is higher. With the Fermi level less than 1.95 eV above the valence-band top its energy is below zero, so it would form until it had pushed the Fermi level back.", "Only the nearest neighbours are listed, so longer bonds may be left out. HSE06 often makes so wide a gap too narrow, by a few tenths of an eV or, in the widest, by over 2 eV, so levels may lie further from one edge or both than is given, and one just inside the true gap may be missed. The edges' error also passes into the formation energies of charged states, and of those with a shallow or localised carrier."]}, "run_times": {"this_property": ["Our DFT code, r²SCAN single point (9 atoms, 5×5×5 k-mesh): 3 s on 4 vCPUs (AMD EPYC).", "Our DFT code, HSE06 single point with band energies (9 atoms, 4×4×4 k-mesh, bands at 3 k-points): 11 s on 16 vCPUs (AMD EPYC).", "Our DFT code, r²SCAN single point with band energies (9 atoms, 180 k-points, bands at 4 k-points): 4 s on 4 vCPUs (AMD EPYC).", "Our DFT code, r²SCAN DFPT Γ-point phonons, permittivity and Born charges with their ground state (9 atoms, 5×5×5 k-mesh, 5×5×5 k-mesh for the density and further k-points of its own for the field's response): 11 s on 16 vCPUs (AMD EPYC).", "pydefect, finite-size charge corrections, 15 runs: 2 to 3 s each on 4 vCPUs (AMD EPYC), summing to 35 s.", "Its runs, timed or not, include those on the perfect crystal, and any on an element, but not those behind its hull of competing phases."]}}